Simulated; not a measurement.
{"formula": "ScCu2", "space_group": "I4/mmm", "property": "relaxed structure and ground state", "method": {"name": "vdW-DF3-opt2", "program": "VASP 6.6.1", "in_general": "The crystal is relaxed with density functional theory in VASP, a plane-wave PAW code, using vdW-DF3-opt2, a nonlocal van der Waals functional, with spin. DFT starts from a learned potential's guess (PET-MAD or PET-OMat) where that lies near the starting structure, and from the starting structure too where the guess goes far. A few collinear magnetic orders are tried wherever a moment survives, and the relaxation keeps the starting symmetry unless such an order lowers it. All this is at 0 K, for perfectly ordered crystals, without zero-point energy, spin–orbit coupling or a Hubbard U. VASP gives the energies, forces and stresses, and our own optimiser moves the atoms and the cell, with the stress corrected for the finite cutoff."}, "values": {"volume_Å3_per_atom": 14.87, "density_g_per_cm3": 6.4, "formation_energy_eV_per_atom": -0.291, "band_gap_eV": 0.0, "magnetic_order": "none"}, "structure": {"cell": {"a": 3.286, "c": 8.262}, "sites": [["Sc", "2a", 0, 0, 0], ["Cu", "4e", 0, 0, 0.3274]], "relaxed_in": "vdW-DF3-opt2", "starting_structure": "a calculated one from the Materials Project", "before_relaxation": {"space_group": "I4/mmm", "cell": {"a": 3.276, "c": 8.326}, "sites": [["Sc", "2a", 0, 0, 0], ["Cu", "4e", 0, 0, 0.3262]]}}, "notes_on_the_results": {"notes": ["Relaxed ScCu₂: space group I4/mmm, 3 atoms in the primitive cell, 14.87 Å³ per atom, 6.40 g/cm³", "Neighbours: Sc has 10 Cu (2 at 2.70 and 8 at 2.73 Å) and 4 Sc at 3.29 Å. Cu has 5 Cu (4 at 2.65 and 1 at 2.85 Å) and 5 Sc (1 at 2.70 and 4 at 2.73 Å).", "Formation energy: −0.291 eV per atom, from hcp Sc (space group P6_3/mmc) and fcc Cu (space group Fm-3m).", "Magnetism: no moments. No lower state came from starting with parallel spins.", "Band gap (vdW-DF3-opt2): none, so it is a metal. The density of states at the Fermi level, averaged over about 0.1 eV, is 0.39 per eV per atom."]}, "run_times": {"this_calculation": ["VASP, vdW-DF3-opt2 single point, 3 runs (3 atoms, light settings): from 25 s (512 k-points) to 35 s (512 k-points, spin-polarised) on 16 vCPUs, summing to 93 s.", "The learned potential PET-OMat, finite-difference Hessian to precondition DFT's relaxation, 2 runs (3 atoms): 8 to 9 s each on 4 vCPUs (Intel Xeon).", "VASP, vdW-DF3-opt2 relaxation, 2 runs (3 atoms, 3 steps): 81 s (512 k-points) and 2.5 min (3,087 k-points) on 16 vCPUs.", "VASP, vdW-DF3-opt2 single point with band energies (3 atoms, 972 k-points, bands at 210 k-points): 42 s on 16 vCPUs (Intel Xeon).", "Together these used 98 vCPU-minutes."]}}